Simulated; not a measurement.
{"formula": "CaPt3Ga4", "space_group": "P4/mmm", "property": "electric field gradients and quadrupole couplings", "method": {"name": "r²SCAN", "program": "dft", "known_error": "These runs use's own PAW data, which differ from the ground state's."}, "notes": ["The gradients are for atoms at rest. Vzz is the tensor's principal value of largest size. A coupling is the size of eQVzz/h, for the isotope's tabulated quadrupole moment Q (Stone, IAEA, INDC(NDS)-0833, 2021). A site's number counts its element's sites in the structure's order.", "Spin–orbit coupling is left out, which can move the gradients at and beside Pt. In our tests it moved some heavy elements' by next to nothing, and Bi's in Bi₂Se₃ by over half."], "caution": "Some of these results are doubtful; see the notes after them.", "values": {"sites": {"Ca": {"Vzz_1e21_V_per_m2": 3.11, "asymmetry": 0.0, "isotope": "43Ca", "quadrupole_coupling_size_MHz": 3.07, "highest_NQR_line_MHz": 0.658}, "Pt1": {"Vzz_1e21_V_per_m2": 4.03, "asymmetry": 0.0, "Vzz_axis": "along c"}, "Pt2": {"Vzz_1e21_V_per_m2": -13.7, "asymmetry": 0.0, "Vzz_axis": "along c (towards a neighbouring Pt)"}, "Ga": {"Vzz_1e21_V_per_m2": 1.13, "asymmetry": 0.12, "isotope": "69Ga", "quadrupole_coupling_size_MHz": 4.65, "highest_NQR_line_MHz": 2.33}}}, "structure": {"cell": {"a": 4.175, "c": 8.474}, "sites": [["Ca", "1a", 0, 0, 0], ["Pt", "1b", 0, 0, 0.5], ["Pt", "2h", 0.5, 0.5, 0.1575], ["Ga", "4i", 0, 0.5, 0.3235]], "relaxed_in": "r²SCAN", "starting_structure": "a calculated one from the Alexandria database"}, "ground_state": {"method": "r²SCAN", "program": "dft", "energy_above_hull_meV_per_atom": 45, "magnetic_order": "none"}, "notes_on_the_results": {"notes": ["At Pt1, a coarser mesh of k-points changes the gradient by 8%.", "By Löwdin's projections in the DFT code, Pt1's d orbitals hold 8.99 electrons, and dxy + dx²−y² − (dxz + dyz)/2 − dz² is 0.00, with z along the axis of Vzz; Pt2's d orbitals hold 9.06 electrons, and dxy + dx²−y² − (dxz + dyz)/2 − dz² is −0.01, with z along the axis of Vzz. These counts move charge from anions to cations, so they compare only between sites with like neighbours, and to about 0.03 electron. A positive imbalance makes Vzz more positive, but uneven p orbitals, which aren't counted, often outweigh it.", "The gradient at Pt1 and Pt2 is what is left of large parts that cancel.", "At Ca and Ga, a coarser mesh of k-points may change the gradient by up to a quarter, or by 0.04 × 10²¹ V/m² where it is small.", "We haven't compared a gradient at Pt1 and Pt2 with measurement, so the known error doesn't cover it."]}, "run_times": {"this_property": ["r²SCAN single point with electric field gradients (8 atoms, 2,700 k-points): 52 s on 4 vCPUs (Intel Xeon).", "r²SCAN single point with electric field gradients on a coarser k-mesh as a check (8 atoms, 1,210 k-points): 35 s on 4 vCPUs (Intel Xeon).", "r²SCAN single point (8 atoms, 576 k-points): 17 s on 4 vCPUs (AMD EPYC).", "Together these used 6.9 vCPU-minutes."]}}